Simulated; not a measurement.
{"formula": "MgSnO3", "space_group": "R-3", "property": "point defect", "of": {"defect": "Sb on Sn's site"}, "method": {"name": "r²SCAN supercell at one k-point, searched from several starting structures in PBEsol, relaxed in VASP, given its energies by single points in our DFT code, corrected for its size, and set against HSE06's band edges", "program": "VASP 6.6.1 for the supercells' structures, with our DFT code for their energies, our DFT code for the band edges and the permittivity, and pydefect 0.10.1 for the correction", "known_error": "Twenty donors' levels were 0.15 eV from measured ones on average, but the seven deeper than 0.1 eV were 0.4 off and the worst 1.4; formation energies were 0.5 eV off for Schottky and Frenkel pairs, nearly all in halides, and a like calculation of neutral oxygen vacancies was 0.8 eV off. All those tests but the oxygen vacancies' had VASP's energies for the supercells, and not our DFT code's. The cells weren't relaxed again in our DFT code, which would usually change the energies only slightly."}, "notes": ["Charges from +1 to −1 were calculated, in a supercell of 80 atoms whose images lie 10.5 Å apart. There, at one mean-value k-point, away from Γ, VASP relaxed eleven defect structures with PBEsol, and then, with r²SCAN, the best at each charge that the defect held. A relaxation stops, often at its first step in the second functional, once it is predicted to gain under 4 meV more in the first or 8 meV in the second, and that gain is counted. One that runs out of steps may have up to 50 meV left. The size correction (after Kumagai and Oba) uses a static permittivity of 9.7 to 10.4 by axis.", "The remaining notes are on the crystal's structure and ground state.", "The gap in r²SCAN is typically 20 to 30% too narrow, by our tests."], "caution": "Some of these results are doubtful; see the notes after them.", "structure": {"cell": {"a": 5.265, "c": 14.102}, "sites": [["Mg", "6c", 0, 0, 0.1435], ["Sn", "6c", 0, 0, 0.3523], ["O", "18f", 0.0056, 0.3031, 0.2512]], "relaxed_in": "r²SCAN", "starting_structure": "a calculated one from the Materials Project"}, "values": {"host_band_gap_eV": 4.51, "stable_charges": [1, 0], "further_charges_may_be_stable": true, "transition_levels": [{"charges": "+1/0", "above_valence_band_eV": null, "below_conduction_band_eV": null}], "formation_energy_with_fermi_level_at_valence_band_top_eV": {"+1": -3.06, "0": null, "-1": 5.83}, "formation_energy_with_fermi_level_in_mid_gap_eV": -0.8, "growth_for_these_energies": {"favours_the_defect": "most", "chemical_potentials_from_elements_at_0_K_eV": {"Sb": -0.47, "Sn": -1.31}, "in_equilibrium_with": ["the phases into which the crystal would decompose, in its place", "solid SnO₂ from the Materials Project", "solid Mg₂SnO₄ from Alexandria", "solid Mg₄Sb₂O₉ from Alexandria", "solid MgSb₂O₄ from the Materials Project"]}, "unpaired_electrons": {"+1": 0, "0": 1}}, "ground_state": {"method": "r²SCAN", "program": "our DFT code", "energy_above_hull_meV_per_atom": 9, "magnetic_order": "none"}, "notes_on_the_results": {"notes": ["Aligned by the mean electrostatic potential, HSE06's valence-band top lies 0.79 eV below r²SCAN's, and its conduction-band bottom 0.18 eV above r²SCAN's, whose gap is 3.54 eV with the supercell's settings. These values leave out spin–orbit coupling, which hardly changes the ground state's gap. Unless it is said below, a deep level stays put while those edges move, so its depth changes by that edge's shift.", "The formation energies and levels are from single points in our DFT code with r²SCAN, at the same k-point, on the structures that VASP relaxed: the perfect cell's and the defect's at charges of +1, 0 and −1, and also as the trapped electron distorts it. The elements' energies are our DFT code's too, as the chemical potentials are. The structures, the spins, the orbitals that decide which states count and the relaxation that follows a capture are VASP's. So are r²SCAN's own gap and band edges above.", "It isn't known whether the defect can turn negative.", "At a charge of +1, it has 6 O at 1.98 to 2.05 Å, where Sn had 6 O at 2.03 to 2.13 Å. At a charge of 0 the defect has the localised electron. 30% of its orbital is on one Sb, with 42% in all on three O nearby. The Sb's 6 bonds to O, of 1.98 to 2.05 Å, lengthen by 0.12 Å.", "These energies put the crystal 9 meV per atom above its competing phases of other formulas, which is within the functional's error, so it is taken as level with them, which narrows the chemical potentials' range or fixes them.", "The following capture's numbers are only for information, and aren't settled, since the energy of one of its two charges isn't. At a charge of 0 the defect can capture a hole from the valence-band top, which frees 3.87 eV. The atoms then move, by 2.1 amu^½ Å in mass-weighted distance, and give 1.52 eV to phonons, so the emission peaks at 2.36 eV. Of that relaxation, 0.37 eV is the correction for the cell's size, mostly for the ions' polarisation beyond it. The motion and its forces are only those within the cell. By the forces that set off that motion, the phonons' mean energy is 62 meV, and so the Huang–Rhys factor is 24. That makes the band 0.72 eV wide at half its height in the cold, and 0.79 eV at 300 K. The two states' parabolas cross 0.92 eV up, which is the classical barrier to capture without light. Any error in HSE06's gap passes into these energies.", "At a charge of 0 the electron is loosely trapped. In our tests such ones came out up to 1.1 eV deeper than in HSE06, so that charge's energy and levels aren't settled.", "These numbers aren't settled, and are only for information. With the Fermi level at the valence-band top, the formation energy came out at 0.82 eV at a charge of 0. A localised carrier's energy is from an orbital of the distorted cell without it, and moves with its band edge from r²SCAN to HSE06. Counted from the valence-band top, the runs put the level (+1/0) at 3.87 eV.", "O₂ is taken as no richer than at 1000 K and 1 bar, and all else is at 0 K. With the Fermi level less than 3.06 eV above the valence-band top its energy is below zero, so it would form until it had pushed the Fermi level back.", "Only the nearest neighbours are listed, so longer bonds may be left out. HSE06 often makes so wide a gap too narrow, by a few tenths of an eV or, in the widest, by over 2 eV, so levels may lie further from one edge or both than is given, and one just inside the true gap may be missed. The edges' error also passes into the formation energies of charged states, and of those with a shallow or localised carrier."]}, "run_times": {"this_property": ["Our DFT code, r²SCAN single point, 6 runs: from 7 s (10 atoms, 98 k-points) to 61 s (80 atoms, 1 k-point, spin-polarised) on 4 vCPUs (Intel Xeon), summing to 3.9 min.", "Our DFT code, HSE06 single point with band energies (10 atoms, 4×4×4 k-mesh, bands at 2 k-points): 11 s on 16 vCPUs (AMD EPYC).", "Our DFT code, r²SCAN single point with band energies, 2 runs (10 atoms, 196 k-points): 7 s (bands at 4 k-points) and 11 s (bands at 18 k-points) on 4 vCPUs (Intel Xeon).", "Our DFT code, r²SCAN DFPT Γ-point phonons, permittivity and Born charges with their ground state (10 atoms, 98 k-points, further k-points of its own for the field's response): 9 s on 16 vCPUs (AMD EPYC).", "pydefect, finite-size charge corrections, 15 runs: 2 to 3 s each on 4 vCPUs (AMD EPYC), summing to 33 s.", "Its runs, timed or not, include those on the perfect crystal, and any on an element, but not those behind its hull of competing phases."]}}